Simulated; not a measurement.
{"series": "Capture at the (+1/0) level of defects on a site of Y in bixbyite Y₂O₃", "what_changes": "the atom that is put in", "about": "These values are gathered from the members' own records, and the series may have further members that aren't given here. A pair of members is compared in the methods that have both. The methods disagree on it if two put it in opposite orders, each by more than any stated margin, and it's otherwise too close to tell if one is within that margin. Signs are counted likewise. A percentage is null where the mean size is within the margin. Agreement between methods doesn't show that they're right.", "quantities": [{"quantity": "the level above the valence band, in eV", "methods_and_checks": ["DFT, in supercells of 120 to 224 sites, with the screened hybrid HSE06, r²SCAN with 1/ε∞ of exact exchange (DD-r²SCAN), the middle-range hybrid HISS and plain r²SCAN. Each has its own band edges and its own curves, along the line between the two charges' minima. A small v is a vacancy. HSE06's levels passed their lab check, missing 55 measured ones, mostly in Si, Ge and GaN, by 0.13 eV on average (10% of the gap), while HISS's and r²SCAN's failed it. HSE06's differences within a host missed by 0.14 eV, nearly their own mean size, its only three in oxides were about 0.4 eV too shallow, and no gate oxide or silicon nitride was checked."], "members": [{"member": "v_Y", "note": "It lies on site 2 of Y's 2 kinds (6 O at a mean 2.28 Å in the crystal). Its own record has further notes.", "HSE06": 0.9, "DD-r²SCAN": 1.71, "HISS": 1.53, "r²SCAN": 0.3}, {"member": "Al_Y", "note": "It lies on site 2 of Y's 2 kinds (6 O at a mean 2.28 Å in the crystal). Its own record has further notes.", "HSE06": 0.87, "DD-r²SCAN": 1.63, "HISS": 1.41, "r²SCAN": 0.23}, {"member": "Si_Y", "note": "It lies on site 2 of Y's 2 kinds (6 O at a mean 2.28 Å in the crystal). 0 is never the stable charge. Its own record has further notes.", "HSE06": 4.95, "DD-r²SCAN": 5.66, "HISS": 5.63, "r²SCAN": 4.15}, {"member": "Ca_Y", "note": "It lies on site 1 of Y's 2 kinds (6 O at a mean 2.28 Å in the crystal). Its own record has further notes. The search for starts, in HSE06 or r²SCAN, met a state well under its own lowest Ca_Y(+1), at this charge or another, in which the host had rearranged further or another defect had formed. That state wasn't taken as a start. The search for starts, in HSE06 or r²SCAN, met a state well under its own lowest Ca_Y(0), at this charge or another, in which the host had rearranged further or another defect had formed. That state wasn't taken as a start.", "HSE06": 0.38, "HISS": 0.9}, {"member": "Sc_Y", "note": "It lies on site 1 of Y's 2 kinds (6 O at a mean 2.28 Å in the crystal). Its own record has further notes.", "DD-r²SCAN": 0.99, "HISS": 0.76}, {"member": "Ti_Y", "note": "It lies on site 1 of Y's 2 kinds (6 O at a mean 2.28 Å in the crystal).", "HSE06": 3.65, "DD-r²SCAN": 4.16, "HISS": 3.85, "r²SCAN": 3.26}, {"member": "V_Y", "note": "It lies on site 1 of Y's 2 kinds (6 O at a mean 2.28 Å in the crystal). Its own record has further notes.", "HSE06": 2.58, "DD-r²SCAN": 2.94, "HISS": 2.73, "r²SCAN": 2.22}, {"member": "Mn_Y", "note": "It lies on site 1 of Y's 2 kinds (6 O at a mean 2.28 Å in the crystal).", "HSE06": 1.92, "DD-r²SCAN": 2.37, "r²SCAN": 1.8}, {"member": "Fe_Y", "note": "It lies on site 1 of Y's 2 kinds (6 O at a mean 2.28 Å in the crystal).", "HSE06": 0.91, "DD-r²SCAN": 1.22, "HISS": 1.05, "r²SCAN": 0.81}, {"member": "Co_Y", "note": "It lies on site 1 of Y's 2 kinds (6 O at a mean 2.28 Å in the crystal). Its own record has further notes.", "HISS": 0.85, "r²SCAN": 0.64}, {"member": "Ni_Y", "note": "It lies on site 1 of Y's 2 kinds (6 O at a mean 2.28 Å in the crystal). Its own record has further notes.", "HSE06": 1.05, "DD-r²SCAN": 1.38}, {"member": "Zn_Y", "note": "It lies on site 2 of Y's 2 kinds (6 O at a mean 2.28 Å in the crystal). Its own record has further notes. The search for starts, in HSE06 or r²SCAN, met a state well under its own lowest Zn_Y(+1), at this charge or another, in which the host had rearranged further or another defect had formed. That state wasn't taken as a start.", "HSE06": 0.82, "DD-r²SCAN": 1.58, "HISS": 1.39}, {"member": "Ge_Y", "note": "It lies on site 2 of Y's 2 kinds (6 O at a mean 2.28 Å in the crystal). 0 is never the stable charge. Its own record has further notes.", "HSE06": 4.26, "DD-r²SCAN": 5.02, "HISS": 5.0, "r²SCAN": 3.42}, {"member": "Zr_Y", "note": "It lies on site 1 of Y's 2 kinds (6 O at a mean 2.28 Å in the crystal). Its own record has further notes.", "HSE06": 5.07, "DD-r²SCAN": 5.79, "HISS": 5.73, "r²SCAN": 4.26}, {"member": "Sn_Y", "note": "It lies on site 1 of Y's 2 kinds (6 O at a mean 2.28 Å in the crystal). 0 is never the stable charge.", "HSE06": 4.47, "DD-r²SCAN": 5.38, "HISS": 5.33, "r²SCAN": 3.72}, {"member": "Sb_Y", "note": "It lies on site 1 of Y's 2 kinds (6 O at a mean 2.28 Å in the crystal). +1 is never the stable charge.", "HSE06": 2.63, "DD-r²SCAN": 3.37, "HISS": 3.19, "r²SCAN": 1.97}, {"member": "Hf_Y", "note": "It lies on site 1 of Y's 2 kinds (6 O at a mean 2.28 Å in the crystal). Its own record has further notes.", "HSE06": 5.16, "DD-r²SCAN": 5.89, "HISS": 5.86, "r²SCAN": 4.37}, {"member": "Bi_Y", "note": "It lies on site 1 of Y's 2 kinds (6 O at a mean 2.28 Å in the crystal). +1 is never the stable charge.", "HISS": 2.15, "r²SCAN": 1.01}]}, {"quantity": "the mean of the two charges' relaxation energies, in eV", "methods_and_checks": ["DFT, in supercells of 120 to 224 sites, with the screened hybrid HSE06, r²SCAN with 1/ε∞ of exact exchange (DD-r²SCAN), the middle-range hybrid HISS and plain r²SCAN. Each has its own band edges and its own curves, along the line between the two charges' minima. A small v is a vacancy. These missed their lab check: 20 in HSE06, mostly in GaN, were too large by 0.17 eV on average (53% of their mean), as an offset and not a factor, though changes within a host were good to 28%."], "members": [{"member": "v_Y", "note": "It lies on site 2 of Y's 2 kinds (6 O at a mean 2.28 Å in the crystal). Its own record has further notes. r²SCAN's rests on an extended curve.", "HSE06": 1.1, "DD-r²SCAN": 1.31, "HISS": 1.4, "r²SCAN": 0.55}, {"member": "Al_Y", "note": "It lies on site 2 of Y's 2 kinds (6 O at a mean 2.28 Å in the crystal). Its own record has further notes. r²SCAN's rests on an extended curve.", "HSE06": 1.13, "DD-r²SCAN": 1.32, "HISS": 1.38, "r²SCAN": 0.84}, {"member": "Si_Y", "note": "It lies on site 2 of Y's 2 kinds (6 O at a mean 2.28 Å in the crystal). 0 is never the stable charge. Its own record has further notes. r²SCAN's rests on an extended curve.", "HISS": 1.13, "r²SCAN": 0.99}, {"member": "Ca_Y", "note": "It lies on site 1 of Y's 2 kinds (6 O at a mean 2.28 Å in the crystal). Its own record has further notes. HSE06's, DD-r²SCAN's and HISS's rest on an extended curve.", "HSE06": 1.09, "DD-r²SCAN": 1.31, "HISS": 1.38}, {"member": "Sc_Y", "note": "It lies on site 1 of Y's 2 kinds (6 O at a mean 2.28 Å in the crystal). Its own record has further notes. HSE06's, DD-r²SCAN's and HISS's rest on an extended curve.", "DD-r²SCAN": 1.34, "HISS": 1.42}, {"member": "Ti_Y", "note": "It lies on site 1 of Y's 2 kinds (6 O at a mean 2.28 Å in the crystal).", "HSE06": 1.26, "DD-r²SCAN": 1.32, "HISS": 1.37}, {"member": "V_Y", "note": "It lies on site 1 of Y's 2 kinds (6 O at a mean 2.28 Å in the crystal). Its own record has further notes.", "DD-r²SCAN": 1.28, "HISS": 1.32, "r²SCAN": 1.07}, {"member": "Mn_Y", "note": "It lies on site 1 of Y's 2 kinds (6 O at a mean 2.28 Å in the crystal).", "HSE06": 1.57, "DD-r²SCAN": 1.61, "r²SCAN": 1.47}, {"member": "Fe_Y", "note": "It lies on site 1 of Y's 2 kinds (6 O at a mean 2.28 Å in the crystal). r²SCAN's rests on an extended curve.", "HSE06": 1.21, "HISS": 1.28, "r²SCAN": 1.18}, {"member": "Co_Y", "note": "It lies on site 1 of Y's 2 kinds (6 O at a mean 2.28 Å in the crystal). Its own record has further notes. r²SCAN's rests on an extended curve.", "HSE06": 1.06, "DD-r²SCAN": 1.0, "r²SCAN": 1.02}, {"member": "Ni_Y", "note": "It lies on site 1 of Y's 2 kinds (6 O at a mean 2.28 Å in the crystal). Its own record has further notes.", "HSE06": 1.4, "DD-r²SCAN": 1.06, "HISS": 1.58, "r²SCAN": 1.18}, {"member": "Zn_Y", "note": "It lies on site 2 of Y's 2 kinds (6 O at a mean 2.28 Å in the crystal). Its own record has further notes. r²SCAN's rests on an extended curve.", "HSE06": 1.09, "DD-r²SCAN": 1.27, "HISS": 1.33}, {"member": "Ge_Y", "note": "It lies on site 2 of Y's 2 kinds (6 O at a mean 2.28 Å in the crystal). 0 is never the stable charge. Its own record has further notes. HSE06's, DD-r²SCAN's, HISS's and r²SCAN's rest on an extended curve.", "HSE06": 2.12, "DD-r²SCAN": 2.38, "HISS": 2.42, "r²SCAN": 1.96}, {"member": "Zr_Y", "note": "It lies on site 1 of Y's 2 kinds (6 O at a mean 2.28 Å in the crystal). Its own record has further notes. HSE06's, DD-r²SCAN's, HISS's and r²SCAN's rest on an extended curve.", "DD-r²SCAN": 1.23, "HISS": 1.19, "r²SCAN": 1.13}, {"member": "Sn_Y", "note": "It lies on site 1 of Y's 2 kinds (6 O at a mean 2.28 Å in the crystal). 0 is never the stable charge. HSE06's, DD-r²SCAN's, HISS's and r²SCAN's rest on an extended curve.", "HSE06": 1.33, "DD-r²SCAN": 1.53, "HISS": 1.42, "r²SCAN": 1.17}, {"member": "Sb_Y", "note": "It lies on site 1 of Y's 2 kinds (6 O at a mean 2.28 Å in the crystal). +1 is never the stable charge.", "HSE06": 1.4, "DD-r²SCAN": 1.5, "HISS": 1.56, "r²SCAN": 1.28}, {"member": "Hf_Y", "note": "It lies on site 1 of Y's 2 kinds (6 O at a mean 2.28 Å in the crystal). Its own record has further notes. HSE06's, DD-r²SCAN's, HISS's and r²SCAN's rest on an extended curve.", "HSE06": 1.26, "HISS": 1.36}, {"member": "Bi_Y", "note": "It lies on site 1 of Y's 2 kinds (6 O at a mean 2.28 Å in the crystal). +1 is never the stable charge.", "HISS": 1.16, "r²SCAN": 0.91}]}, {"quantity": "the classical barrier to capturing an electron, in eV, where the level is in the gap and the curves give one under 2.5", "methods_and_checks": ["DFT, in supercells of 120 to 224 sites, with the screened hybrid HSE06, r²SCAN with 1/ε∞ of exact exchange (DD-r²SCAN), the middle-range hybrid HISS and plain r²SCAN. Each has its own band edges and its own curves, along the line between the two charges' minima. A small v is a vacancy. These missed their lab check: half of 16 in HSE06 were 0.12 to 2.3 eV where the measured activation energy is under 0.09, so a high one doesn't show that the real capture is slow."], "members": [{"member": "v_Y", "note": "It lies on site 2 of Y's 2 kinds (6 O at a mean 2.28 Å in the crystal). Its own record has further notes. HSE06's and HISS's rest on an extended curve."}, {"member": "Al_Y", "note": "It lies on site 2 of Y's 2 kinds (6 O at a mean 2.28 Å in the crystal). Its own record has further notes."}, {"member": "Si_Y", "note": "It lies on site 2 of Y's 2 kinds (6 O at a mean 2.28 Å in the crystal). 0 is never the stable charge. Its own record has further notes. HSE06's, DD-r²SCAN's, HISS's and r²SCAN's rest on an extended curve.", "HSE06": 0.03, "DD-r²SCAN": 0.0, "HISS": 0.03, "r²SCAN": 0.05}, {"member": "Ca_Y", "note": "It lies on site 1 of Y's 2 kinds (6 O at a mean 2.28 Å in the crystal). Its own record has further notes. HSE06's is over 2.5."}, {"member": "Sc_Y", "note": "It lies on site 1 of Y's 2 kinds (6 O at a mean 2.28 Å in the crystal). Its own record has further notes. HSE06's is over 2.5."}, {"member": "Ti_Y", "note": "It lies on site 1 of Y's 2 kinds (6 O at a mean 2.28 Å in the crystal). DD-r²SCAN's and r²SCAN's rest on an extended curve.", "r²SCAN": 0.03}, {"member": "V_Y", "note": "It lies on site 1 of Y's 2 kinds (6 O at a mean 2.28 Å in the crystal). Its own record has further notes. DD-r²SCAN's and r²SCAN's rest on an extended curve."}, {"member": "Mn_Y", "note": "It lies on site 1 of Y's 2 kinds (6 O at a mean 2.28 Å in the crystal). HSE06's, DD-r²SCAN's, HISS's and r²SCAN's rest on an extended curve."}, {"member": "Fe_Y", "note": "It lies on site 1 of Y's 2 kinds (6 O at a mean 2.28 Å in the crystal)."}, {"member": "Co_Y", "note": "It lies on site 1 of Y's 2 kinds (6 O at a mean 2.28 Å in the crystal). Its own record has further notes. HSE06's is over 2.5."}, {"member": "Ni_Y", "note": "It lies on site 1 of Y's 2 kinds (6 O at a mean 2.28 Å in the crystal). Its own record has further notes. HSE06's is over 2.5. r²SCAN's rests on an extended curve."}, {"member": "Zn_Y", "note": "It lies on site 2 of Y's 2 kinds (6 O at a mean 2.28 Å in the crystal). Its own record has further notes. HSE06's is over 2.5."}, {"member": "Ge_Y", "note": "It lies on site 2 of Y's 2 kinds (6 O at a mean 2.28 Å in the crystal). 0 is never the stable charge. Its own record has further notes. HSE06's, DD-r²SCAN's and r²SCAN's rest on an extended curve.", "HSE06": 0.05, "DD-r²SCAN": 0.02, "r²SCAN": 0.05}, {"member": "Zr_Y", "note": "It lies on site 1 of Y's 2 kinds (6 O at a mean 2.28 Å in the crystal). Its own record has further notes. HSE06's, DD-r²SCAN's, HISS's and r²SCAN's rest on an extended curve.", "HSE06": 0.06, "DD-r²SCAN": 0.0, "HISS": 0.05}, {"member": "Sn_Y", "note": "It lies on site 1 of Y's 2 kinds (6 O at a mean 2.28 Å in the crystal). 0 is never the stable charge. HSE06's, DD-r²SCAN's, HISS's and r²SCAN's rest on an extended curve.", "HSE06": 0.0, "DD-r²SCAN": 0.03, "HISS": 0.0, "r²SCAN": 0.0}, {"member": "Sb_Y", "note": "It lies on site 1 of Y's 2 kinds (6 O at a mean 2.28 Å in the crystal). +1 is never the stable charge."}, {"member": "Hf_Y", "note": "It lies on site 1 of Y's 2 kinds (6 O at a mean 2.28 Å in the crystal). Its own record has further notes. HSE06's, DD-r²SCAN's, HISS's and r²SCAN's rest on an extended curve.", "DD-r²SCAN": 0.02}, {"member": "Bi_Y", "note": "It lies on site 1 of Y's 2 kinds (6 O at a mean 2.28 Å in the crystal). +1 is never the stable charge."}]}, {"quantity": "the classical barrier to capturing a hole, in eV, where the level is in the gap and the curves give one under 2.5", "methods_and_checks": ["DFT, in supercells of 120 to 224 sites, with the screened hybrid HSE06, r²SCAN with 1/ε∞ of exact exchange (DD-r²SCAN), the middle-range hybrid HISS and plain r²SCAN. Each has its own band edges and its own curves, along the line between the two charges' minima. A small v is a vacancy. These missed their lab check: half of 16 in HSE06 were 0.12 to 2.3 eV where the measured activation energy is under 0.09, so a high one doesn't show that the real capture is slow."], "members": [{"member": "v_Y", "note": "It lies on site 2 of Y's 2 kinds (6 O at a mean 2.28 Å in the crystal). Its own record has further notes. DD-r²SCAN's, HISS's and r²SCAN's rest on an extended curve. In HSE06 the carrier moves to other atoms on the way to the valence band, and the curves follow it.", "HSE06": 0.0, "DD-r²SCAN": 0.03, "HISS": 0.0, "r²SCAN": 0.03}, {"member": "Al_Y", "note": "It lies on site 2 of Y's 2 kinds (6 O at a mean 2.28 Å in the crystal). Its own record has further notes. HSE06's, DD-r²SCAN's, HISS's and r²SCAN's rest on an extended curve.", "HSE06": 0.01, "DD-r²SCAN": 0.03, "HISS": 0.0, "r²SCAN": 0.08}, {"member": "Si_Y", "note": "It lies on site 2 of Y's 2 kinds (6 O at a mean 2.28 Å in the crystal). 0 is never the stable charge. Its own record has further notes. HSE06's is over 2.5."}, {"member": "Ca_Y", "note": "It lies on site 1 of Y's 2 kinds (6 O at a mean 2.28 Å in the crystal). Its own record has further notes. HSE06's, DD-r²SCAN's and HISS's rest on an extended curve.", "DD-r²SCAN": 0.0, "HISS": 0.04}, {"member": "Sc_Y", "note": "It lies on site 1 of Y's 2 kinds (6 O at a mean 2.28 Å in the crystal). Its own record has further notes. HSE06's, DD-r²SCAN's and HISS's rest on an extended curve.", "DD-r²SCAN": 0.01, "HISS": 0.07}, {"member": "Ti_Y", "note": "It lies on site 1 of Y's 2 kinds (6 O at a mean 2.28 Å in the crystal)."}, {"member": "V_Y", "note": "It lies on site 1 of Y's 2 kinds (6 O at a mean 2.28 Å in the crystal). Its own record has further notes. HSE06's, DD-r²SCAN's and HISS's rest on an extended curve."}, {"member": "Mn_Y", "note": "It lies on site 1 of Y's 2 kinds (6 O at a mean 2.28 Å in the crystal). r²SCAN's rests on an extended curve.", "HSE06": 0.05, "HISS": 0.07, "r²SCAN": 0.03}, {"member": "Fe_Y", "note": "It lies on site 1 of Y's 2 kinds (6 O at a mean 2.28 Å in the crystal). DD-r²SCAN's and r²SCAN's rest on an extended curve.", "HSE06": 0.01, "DD-r²SCAN": 0.02, "HISS": 0.0, "r²SCAN": 0.01}, {"member": "Co_Y", "note": "It lies on site 1 of Y's 2 kinds (6 O at a mean 2.28 Å in the crystal). Its own record has further notes. DD-r²SCAN's and r²SCAN's rest on an extended curve.", "HSE06": 0.02, "DD-r²SCAN": 0.01, "HISS": 0.0, "r²SCAN": 0.03}, {"member": "Ni_Y", "note": "It lies on site 1 of Y's 2 kinds (6 O at a mean 2.28 Å in the crystal). Its own record has further notes. DD-r²SCAN's rests on an extended curve.", "HSE06": 0.02, "DD-r²SCAN": 0.05, "HISS": 0.02, "r²SCAN": 0.01}, {"member": "Zn_Y", "note": "It lies on site 2 of Y's 2 kinds (6 O at a mean 2.28 Å in the crystal). Its own record has further notes. DD-r²SCAN's, HISS's and r²SCAN's rest on an extended curve.", "HSE06": 0.01, "DD-r²SCAN": 0.04, "HISS": 0.0, "r²SCAN": 0.07}, {"member": "Ge_Y", "note": "It lies on site 2 of Y's 2 kinds (6 O at a mean 2.28 Å in the crystal). 0 is never the stable charge. Its own record has further notes. HSE06's is not found, as the level stops moving."}, {"member": "Zr_Y", "note": "It lies on site 1 of Y's 2 kinds (6 O at a mean 2.28 Å in the crystal). Its own record has further notes. HSE06's is over 2.5."}, {"member": "Sn_Y", "note": "It lies on site 1 of Y's 2 kinds (6 O at a mean 2.28 Å in the crystal). 0 is never the stable charge."}, {"member": "Sb_Y", "note": "It lies on site 1 of Y's 2 kinds (6 O at a mean 2.28 Å in the crystal). +1 is never the stable charge."}, {"member": "Hf_Y", "note": "It lies on site 1 of Y's 2 kinds (6 O at a mean 2.28 Å in the crystal). Its own record has further notes. HSE06's is over 2.5."}, {"member": "Bi_Y", "note": "It lies on site 1 of Y's 2 kinds (6 O at a mean 2.28 Å in the crystal). +1 is never the stable charge. r²SCAN's rests on an extended curve.", "r²SCAN": 0.01}]}]}